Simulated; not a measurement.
{"formula": "TaWIr2", "space_group": "Pmma", "property": "relaxed structure and formation energy", "method": {"name": "r²SCAN", "program": "dft", "known_error": "On alloys and other crystals with few anions or none in our tests, it missed measured formation enthalpies by 0.05 eV per atom and volumes by 1.5% on average. Its competing phases and elements may have used any of our builds. Put on one zero, their energies agreed within 0.13 meV per atom in nine of ten, but about one magnetic run in fifty ended in another state."}, "notes": ["A learned potential took the relaxation's first steps, and DFT finished it. No distortion of lower symmetry was looked for, except any that an order of spins or orbitals brings, so the crystal may be unstable against one.", "The values with spin–orbit coupling rest on a further run, with no atom moved. All the others leave it out.", "The hull is built from a list of measured and predicted phases of these elements, in the same method. Most of those were relaxed by a learned potential and then loosely by DFT, which in a few left the potential's cell as it was.", "In our tests the cohesive energies of 22 transition metals missed by 0.4 eV per atom on average, and a compound carries its elements' errors in proportion.", "The states at the Fermi level are averaged over about 0.1 eV.", "A label such as Ir1 counts that element's sites, in the structure's order.", "The formation energy is relative to bcc Ta, bcc W and fcc Ir.", "Our list of phases has no other structure of this formula, so none was compared."], "values": {"formation_energy_eV_per_atom": -0.491, "energy_above_hull_meV_per_atom": 51, "cohesive_energy_eV_per_atom": 8.03, "band_gap_eV": 0.0, "states_at_fermi_level_per_eV_per_atom": 0.58, "unenhanced_sommerfeld_coefficient_mJ_per_K2_per_mol_of_atoms": 1.37, "density_g_per_cm3": 20.23, "volume_Å3_per_atom": 15.37, "magnetic_order": "none", "formation_energy_with_spin_orbit_eV_per_atom": -0.49, "band_gap_with_spin_orbit_eV": 0.0, "states_at_fermi_level_with_spin_orbit_per_eV_per_atom": 0.57, "dimensions_of_bonding": 3, "is_polar": false, "nearest_neighbours_Å": {"W–W": 2.7, "W–Ir": 2.71, "Ta–Ir": 2.76}, "neighbours": {"Ta": "8 Ir (2 at 2.76, 4 at 2.77 and 2 at 2.86 Å), 2 W at 2.82 Å and 2 Ta at 2.91 Å [cuboctahedron]", "W": "2 W at 2.70 Å, 8 Ir (2 at 2.71, 4 at 2.77 and 2 at 2.83 Å) and 2 Ta at 2.82 Å [cuboctahedron]", "Ir1": "6 W (2 at 2.71 and 4 at 2.77 Å), 2 Ta at 2.76 Å and 4 Ir (2 at 2.77 and 2 at 2.81 Å) [cuboctahedron]", "Ir2": "6 Ta (4 at 2.77 and 2 at 2.86 Å), 4 Ir (2 at 2.81 and 2 at 2.84 Å) and 2 W at 2.83 Å [cuboctahedron]"}, "lowest_mixture_of_other_formulas": [{"formula": "TaIr2", "space_group": "I4_1/amd", "share_of_atoms": 0.75, "formation_energy_eV_per_atom": -0.723, "structure_is_from": "our own calculations"}, {"formula": "W", "share_of_atoms": 0.25}], "energy_above_that_mixture_meV_per_atom": 51}, "structure": {"cell": {"a": 3.95, "b": 3.893, "c": 7.997}, "sites": [["Ta", "2e", 0.25, 0, 0.1335], ["W", "2e", 0.25, 0, 0.6149], ["Ir", "2f", 0.25, 0.5, 0.3786], ["Ir", "2f", 0.25, 0.5, 0.8721]], "relaxed_in": "r²SCAN", "before_relaxation": {"source": "a calculated one from the Alexandria database", "space_group": "Pmma", "cell": {"a": 3.974, "b": 3.918, "c": 8.048}, "sites": [["Ta", "2e", 0.25, 0, 0.1333], ["W", "2e", 0.25, 0, 0.6155], ["Ir", "2f", 0.25, 0.5, 0.3787], ["Ir", "2f", 0.25, 0.5, 0.8721]]}}, "notes_on_the_results": {"notes": ["No lower state came from starting with parallel or opposed spins."]}, "run_times": {"relaxation_and_ground_state": ["The learned potential PET-MAD, first guess at the structure, which DFT may not use (8 atoms): 13 s on 4 vCPUs (AMD EPYC).", "r²SCAN single point, 9 runs (8 atoms): from 10 s (294 k-points, light settings) to 26 s (294 k-points, spin-polarised, light settings) on 4 vCPUs (AMD EPYC), summing to 2.3 min.", "r²SCAN single point, 4 runs (16 atoms, spin-polarised, light settings): from 13 s (160 k-points) to 15 s (150 k-points) on 16 vCPUs (AMD EPYC), summing to 57 s.", "r²SCAN relaxation, 2 runs (8 atoms): 8 s (294 k-points, 6 steps) and 18 s (700 k-points, 4 steps) on 16 vCPUs (AMD EPYC).", "r²SCAN single point with band energies (8 atoms, 392 k-points, bands at 324 k-points): 9 s on 16 vCPUs (AMD EPYC).", "r²SCAN single point with density of states (8 atoms, 144 k-points, 1,152-point k-mesh for the density of states): 22 s on 4 vCPUs (AMD EPYC).", "r²SCAN+SOC single point with density of states (8 atoms, 144 k-points, 1,152-point k-mesh for the density of states): 24 s on 16 vCPUs (AMD EPYC).", "Together these used 43 vCPU-minutes."]}}